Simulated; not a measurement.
{"formula": "ZnBe2Te3", "space_group": "Cc", "property": "effective masses", "method": {"name": "r²SCAN without spin–orbit coupling or phonons, as the bare bands' conductivity masses, averaged over each edge's carriers at 300 K", "program": "The DFT code and BoltzTraP2 26.3.1", "known_error": "In our tests against HSE06 with spin–orbit coupling, r²SCAN's mean masses were 8% off for the electrons of 12 semiconductors and 13% off for the holes of nine, which were mostly too light."}, "notes": ["A carrier's mass is the harmonic mean over directions.", "The distance to the next band is the least at one k-point, among the states within 0.1 eV of the edge.", "Spin–orbit coupling on its heavy atoms can change the masses markedly.", "Coordinates of k are in the reciprocal axes of the conventional cell.", "The remaining notes are on the crystal's structure and ground state.", "The gap in r²SCAN is typically 20 to 30% too narrow, by our tests.", "With spin–orbit coupling a gap in r²SCAN is usually too narrow, so it needn't be nearer the real one than the gap without."], "caution": "Some of these results are doubtful; see the notes after them.", "structure": {"cell": {"a": 7.108, "b": 12.336, "c": 7.1, "beta": 109.23}, "sites": [["Zn", "4a", 0, 0.0858, 0], ["Be", "4a", 0.0001, 0.4168, 0.0008], ["Be", "4a", 0.0013, 0.2537, 0.5013], ["Te", "4a", 0.1082, 0.4181, 0.3688], ["Te", "4a", 0.1329, 0.26, 0.8704], ["Te", "4a", 0.1369, 0.0931, 0.39]], "relaxed_in": "r²SCAN", "starting_structure": "a calculated one from the Alexandria database"}, "values": {"electron_mass_mₑ": 0.41, "electron_masses_by_direction_mₑ": {"along b": 0.27, "at 33° from the normal to the bc plane": 0.34, "at 33° from c": 1.4}, "electron_density_of_states_mass_mₑ": 0.87, "effective_density_of_conduction_states_at_300_K_per_cm3": 2e+19, "conduction_bottom_at": "near k = (0.17, 1, −0.17)", "distance_to_the_next_conduction_band_eV": 0.2, "hole_mass_mₑ": 0.47, "hole_masses_by_direction_mₑ": {"at 9° from the normal to the ab plane": 0.35, "at 9° from a": 0.52, "along b": 0.64}, "hole_density_of_states_mass_mₑ": 1.1, "effective_density_of_valence_states_at_300_K_per_cm3": 2.8e+19, "valence_top_at": "Γ", "distance_to_the_next_valence_band_eV": 0.0}, "ground_state": {"method": "r²SCAN", "program": "dft", "energy_above_hull_meV_per_atom": 10, "magnetic_order": "none"}, "notes_on_the_results": {"notes": ["HSE06 puts the conduction bottom at zone-boundary point k = (0, 1, 0), so the electrons' masses may differ from these."]}, "run_times": {"this_property": ["r²SCAN single point with band energies, 6 runs (12 atoms, 36 k-points): from 19 s (bands at 129 k-points) to 58 s (bands at 320 k-points) on 16 vCPUs, summing to 3.7 min.", "r²SCAN single point with band energies (12 atoms, 36 k-points, bands at 1 k-point): 8 s on 4 vCPUs (AMD EPYC).", "BoltzTraP2, band interpolation and Boltzmann transport (12 atoms, 6 bands, 712 irreducible k-points): 29 s on 4 vCPUs (AMD EPYC).", "Together these used 62 vCPU-minutes."]}}